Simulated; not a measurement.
{"formula": "Ca6Sn2ON", "space_group": "Fm-3m", "property": "Bader charges", "method": {"name": "r²SCAN, with Bader's analysis of the density", "program": "our DFT code", "known_error": "In our tests on over 100 crystals, our DFT code's and VASP's mean charges of an element differed by 0.01 e in the median, and by about 0.3 e at most, in perchlorates, where our DFT code's match a calculation with all the electrons."}, "notes": ["A Bader charge is not an oxidation state: in a salt it's usually smaller, and in an alloy it also counts how the atoms share the space.", "Our own script averages the atoms' charges, and gives any maximum of the density on a bond between two like atoms of a non-metal or metalloid to those atoms.", "Electrons between the atoms, as in an electride, count as an atom's unless the density has a maximum there.", "The values leave out spin–orbit coupling."], "structure": {"cell": {"a": 9.696}, "sites": [["Ca", "24e", 0.2522, 0, 0], ["Sn", "8c", 0.25, 0.25, 0.25], ["O", "4a", 0, 0, 0], ["N", "4b", 0.5, 0.5, 0.5]], "relaxed_in": "r²SCAN", "starting_structure": "a calculated one from the Materials Project"}, "values": {"mean_charges_e": {"Ca": 1.37, "Sn": -2.29, "O": -1.57, "N": -2.04}, "mean_basin_volumes_Å3": {"Ca": 14.4, "Sn": 52.5, "O": 17.0, "N": 19.3}}, "ground_state": {"method": "r²SCAN", "program": "our DFT code", "energy_above_hull_meV_per_atom": 0, "magnetic_order": "none"}, "run_times": {"this_property": ["Our DFT code, r²SCAN single point with Bader charges (10 atoms, 432 k-points): 13 s on 4 vCPUs (AMD EPYC)."]}}